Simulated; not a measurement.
{"formula": "Mg2Ti3O8", "space_group": "P6_3mc", "property": "point defect", "of": {"defect": "F on O's site", "site": ["O", "6c", 0.1634, 0.8366, 0.2713]}, "method": {"name": "r²SCAN supercell at one k-point, searched from several starting structures in PBEsol, corrected for its size, and set against HSE06's band edges", "program": "VASP 6.6.1, with our DFT code for the band edges and the permittivity, and pydefect 0.10.1 for the correction"}, "notes": ["Only the nearest neighbours are listed, so longer bonds may be left out. In such a compound of Ti, HSE06's gap may be too wide as well as too narrow, and the levels' depths err with it. The edges' error also passes into the formation energies of charged states, and of those with a shallow or localised carrier.", "The remaining notes are on the crystal's structure and ground state.", "In a wide-gap oxide of Ti, V, Nb, Ta, Mo or W, the gap in r²SCAN is typically 0 to 15% below the measured edge of absorption, by our tests."], "caution": "Some of these results are doubtful; see the notes after them.", "values": {"host_band_gap_eV": 4.39, "stable_charges": [1, 0], "further_charges_may_be_stable": true, "transition_levels": [{"charges": "+1/0", "above_valence_band_eV": 3.56, "below_conduction_band_eV": 0.83, "kind": "electron localised at the defect"}], "formation_energy_with_fermi_level_at_valence_band_top_eV": {"+1": -3.56, "0": 0.0}, "formation_energy_with_fermi_level_in_mid_gap_eV": -1.37, "growth_for_these_energies": {"favours_the_defect": "most", "chemical_potentials_from_elements_at_0_K_eV": {"F": -4.57, "O": -3.85}, "in_equilibrium_with": ["the phases into which the crystal would decompose, in its place", "solid MgTi₂O₅ from the Materials Project", "solid MgTiO₃ from the Materials Project", "solid MgF₂ from the Materials Project", "solid Mg₁₁Ti₂₅O₆₀ from the Materials Project"]}, "unpaired_electrons": {"+1": 0, "0": 1}, "capture_of_a_carrier": {"charge_before": 0, "captures": "hole", "zero_phonon_line_eV": 3.56, "relaxation_energy_eV": 0.76, "mean_phonon_energy_meV": 75, "huang_rhys_factor": 10.1, "classical_barrier_to_nonradiative_capture_eV": 2.58, "emission_peak_if_radiative_eV": 2.8, "emission_width_at_300_K_eV": 0.59}}, "structure": {"cell": {"a": 5.915, "c": 9.341}, "sites": [["Mg", "2b", "1/3", "2/3", 0], ["Mg", "2b", "1/3", "2/3", 0.3931], ["Ti", "6c", 0.1628, 0.8372, 0.6726], ["O", "2a", 0, 0, 0.0649], ["O", "2b", "1/3", "2/3", 0.7856], ["O", "6c", 0.1634, 0.8366, 0.2713], ["O", "6c", 0.4811, 0.5189, 0.5503]], "relaxed_in": "r²SCAN", "starting_structure": "a calculated one from the Materials Project"}, "ground_state": {"method": "r²SCAN", "program": "our DFT code", "energy_above_hull_meV_per_atom": 48, "magnetic_order": "none"}, "notes_on_the_results": {"notes": ["Charges from +1 to −1 were calculated, in a supercell of 78 atoms whose images lie 10.2 Å apart. There, at one mean-value k-point, away from Γ, VASP relaxed twelve defect structures with PBEsol, and then, with r²SCAN, the best at each charge that the defect held. A relaxation stops, often at its first step in the second functional, once it is predicted to gain under 4 meV more in the first or 8 meV in the second, and that gain is counted. One that runs out of steps may have up to 50 meV left. The size correction (after Kumagai and Oba) uses a static permittivity of 8 to 83 by axis. Of three sites it is on the one that is lowest at a charge of +1, by 0.01 and 0.77 eV in PBEsol. Its other charges were started only there, and on another site its levels may differ. Of the four sites that O has, only three were calculated.", "Aligned by the mean electrostatic potential, HSE06's valence-band top lies 0.69 eV below r²SCAN's, and its conduction-band bottom 0.55 eV above r²SCAN's, whose gap is 3.15 eV with the supercell's settings. Unless it is said below, a deep level stays put while those edges move, so its depth changes by that edge's shift.", "At the level (+1/0) the electron is localised on and around one Ti (one with 6 O neighbours). Its energy is taken from the orbital that it fills, in the distorted cell with that orbital empty, since r²SCAN would spread it out, and moves with the conduction-band bottom from r²SCAN to HSE06. It isn't known whether the defect can turn negative, since no starting structure put a second electron into the first one's distortion.", "At a charge of +1, it has 1 Mg at 2.06 Å and 2 Ti at 2.15 Å, where O had 2 Ti at 1.91 Å and 1 Mg at 2.08 Å. At a charge of 0 the defect has the localised electron. 41% of its orbital is on one Ti, with 29% on another Ti nearby. The first Ti's 6 bonds to O, of 1.91 to 2.02 Å, lengthen by between 0.00 and 0.07 Å.", "These energies put the crystal 48 meV per atom above its competing phases of other formulas, so it is taken as level with them, which narrows the chemical potentials' range or fixes them.", "At a charge of 0 the defect can capture a hole from the valence-band top, which frees 3.56 eV. The atoms then move, by 0.9 amu^½ Å in mass-weighted distance, and give 0.76 eV to phonons, so the emission peaks at 2.80 eV. Of that relaxation, 0.43 eV is the correction for the cell's size, mostly for the ions' polarisation beyond it. The motion and its forces are only those within the cell. By the forces that set off that motion, the phonons' mean energy is 75 meV, and so the Huang–Rhys factor is 10. That makes the band 0.56 eV wide at half its height in the cold, and 0.59 eV at 300 K. The two states' parabolas cross 2.6 eV up, which is the classical barrier to capture without light. Any error in HSE06's gap passes into these energies. Stiff modes rule the phonons' mean energy, so the Huang–Rhys factor is a lower bound. The hole is taken from its band's edge, though by this method it first traps itself in this crystal, by 0.96 eV, which would lower the zero-phonon line by as much. In our tests in GaN, this method's emission peaks were 0.15 to 0.9 eV too low.", "At a charge of −1 the extra electrons spread widely from each of the search's usual starting structures that settled in PBEsol, whose conduction band lies too low. So four distorted starting structures were relaxed again at a k-point where that band lies 0.14 eV higher. None gave a settled structure with those electrons localised in the gap. A DX centre isn't ruled out.", "By this method an electron also traps itself in the perfect crystal, by 0.52 eV, so no more than the rest of its depth binds it to the defect.", "F₂ and O₂ are taken as no richer than at 1000 K and 1 bar, and all else is at 0 K. With the Fermi level less than 3.56 eV above the valence-band top its energy is below zero, so it would form until it had pushed the Fermi level back.", "The remaining notes are on the crystal's structure and ground state.", "Learned potentials relaxed some other structures of this formula and put them higher, and DFT didn't calculate them, so one may still be lower."], "on_the_method": {"known_error": "Twenty donors' levels were 0.15 eV from measured ones on average, but the seven deeper than 0.1 eV were 0.4 off and the worst 1.4; formation energies were 0.5 eV off for Schottky and Frenkel pairs, nearly all in halides, and a like calculation of neutral oxygen vacancies was 0.8 eV off."}}, "run_times": {"this_property": ["Our DFT code, r²SCAN single point (26 atoms, 48 k-points): 7 s on 4 vCPUs (Intel Xeon 6975P-C).", "Our DFT code, HSE06 single point with band energies (26 atoms, 32 k-points, bands at 1 k-point): 62 s on 16 vCPUs (AMD EPYC).", "Our DFT code, r²SCAN single point with band energies (26 atoms, 75 k-points, bands at 4 k-points): 15 s on 4 vCPUs (Intel Xeon 6975P-C).", "Our DFT code, r²SCAN DFPT Γ-point phonons, permittivity and Born charges with their ground state (26 atoms, 48 k-points, further k-points of its own for the field's response): 72 s on 16 vCPUs (AMD EPYC).", "pydefect, finite-size charge corrections, 17 runs: 2 to 3 s each on 4 vCPUs, summing to 35 s.", "Its runs, timed or not, include those on the perfect crystal, and any on an element, but not those behind its hull of competing phases."]}}